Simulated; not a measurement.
{"formula": "C4H10CaN2O10", "space_group": "C2/c", "property": "refractive index and optical absorption", "method": {"name": "r²SCAN+rVV10 by independent particles, moved to HSE06's gap, without excitons, local fields, phonons or spin–orbit coupling", "program": "dft", "known_error": "In our tests on 54 crystals with direct gaps over 1.2 eV, it missed the refractive index measured below the gap by 3% on average, while Abbe numbers were about a quarter too high, and absorption near the edge was often only half the measured."}, "notes": ["Local fields would lower the index and the absorption most for light polarised perpendicular to its chains.", "The nitrate ion also absorbs light near 4.1 eV, by an excitation within the ion, which a band gap leaves out (in water at 303 nm: Holliman et al., 2017, Sci. Rep. 7, 11105).", "Coordinates of k are in the reciprocal axes of the conventional cell.", "The remaining notes are on the crystal's structure and ground state.", "The gap in r²SCAN+rVV10 is typically 20 to 30% too narrow, by our tests."], "values": {"refractive_index_at_long_wavelengths": 1.59, "electronic_permittivity": 2.54, "refractive_index_at_589_nm": 1.61, "refractive_index_at_589_nm_by_polarisation": {"at 45° from a": 1.51, "along b": 1.65, "at 32° from c": 1.66}, "birefringence_at_long_wavelengths": 0.136, "birefringence_at_589_nm": 0.144, "abbe_number": 53, "onset_of_direct_absorption_at_1_per_μm_eV": 5.48, "onset_above_band_gap_eV": 0.15, "onset_of_direct_absorption_at_10_per_μm_eV": 6.69, "direct_absorption_at_589_nm_per_μm": 0, "efficiency_of_an_ideal_solar_cell_0.5_μm_thick_by_direct_absorption_percent": 0.0}, "structure": {"cell": {"a": 12.095, "b": 8.066, "c": 10.268, "beta": 102.83}, "sites": [["Ca", "4e", 0, 0.1872, 0.25], ["C", "8f", 0.033, 0.4206, 0.5236], ["C", "8f", 0.1501, 0.4214, 0.4933], ["O", "8f", 0.0288, 0.2833, 0.0446], ["O", "8f", 0.0785, 0.0582, 0.878], ["O", "8f", 0.1374, 0.3851, 0.3539], ["O", "8f", 0.164, -0.0032, 0.2195], ["O", "8f", 0.1882, 0.2437, 0.818], ["N", "8f", 0.1451, 0.1059, 0.8047], ["H", "8f", 0.0416, 0.4082, 0.6317], ["H", "8f", 0.0529, 0.2072, -0.0188], ["H", "8f", 0.1883, 0.4564, 0.0148], ["H", "8f", 0.2034, 0.3278, 0.5541], ["H", "8f", 0.205, 0.4246, 0.326]], "relaxed_in": "r²SCAN+rVV10", "starting_structure": "a measured one from the Crystallography Open Database"}, "ground_state": {"method": "r²SCAN+rVV10", "program": "dft", "energy_above_hull_meV_per_atom": 467, "magnetic_order": "none"}, "notes_on_the_results": {"notes": ["Every transition is moved up by 1.38 eV, which makes the least direct gap 5.38 eV, as in HSE06. The band gap in HSE06 is 5.33 eV, and without phonons nothing is absorbed between the two.", "The transition across r²SCAN+rVV10's least direct gap, at a point near k = (0, 0.66, 0), is forbidden or nearly so: its Kane energy 2|p|²/m is under 0.01 eV. The first transition at that point whose mean Kane energy is 1 eV or more lies 1.48 eV higher.", "Some polarisation reaches 1 per μm at 5.45 eV, and at 5.61 eV all of them do, a spread of 0.16 eV. The first polarisation lies at 34° from a and the last perpendicular to the ab plane, 58° apart. In between, the strongest absorption falls back to 1.6 per μm, at 5.58 eV.", "Up to 12 eV, the mean ε₂, smoothed, has peaks of 4.1 at 7.0 eV and 1.4 at 10.1 eV.", "The onsets share the error of HSE06's gap. In our tests on crystals other than halides to which it gave 4 to 6 eV, HSE06 missed 14 measured band gaps by 0.4 eV on average, nearly always too narrow, and 28 edges of absorption by as much, either way.", "The remaining notes are on the crystal's structure and ground state.", "Its volume ends 8% smaller than in the measured structure from which it began. The calculation leaves out thermal and zero-point expansion."]}, "run_times": {"this_property": ["HSE06 single point with band energies (54 atoms, 16 k-points, bands at 4 k-points): 45 s on 16 vCPUs (AMD EPYC).", "r²SCAN+rVV10 single point with independent-particle optics, 2 runs (54 atoms, 36 k-points): 28 s (1 k-point for the optics, 89 empty bands) and 5.2 min (134 empty bands) on 16 vCPUs (AMD EPYC).", "Together these used 1.7 vCPU-hours."]}}